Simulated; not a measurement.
{"formula": "Na2Mn(SO4)2·2H2O", "space_group": "P2_1/c", "property": "altermagnetism and spin splitting", "method": {"name": "r²SCAN+U (U = 1.7 eV on Mn)", "program": "dft", "known_error": "Its classing of a given order agreed with a second analysis for all 137 antiferromagnets in our tests, so it is as sure as the calculated order and structure."}, "notes": ["These values belong to the calculated collinear order, which may well not be the real one, and another order would have others.", "In the calculated order, spins are opposed in all of the Mn–Mn pairs at 5.51 Å and in none at 5.77 Å. The real crystal's pattern can be another.", "The remaining notes are on the crystal's structure and ground state.", "In our tests on oxides of divalent Mn or Ni, the gap in r²SCAN with a U was mostly too narrow, by up to 1.8 eV.", "r²SCAN+U can choose the wrong magnetic order, or give one to a crystal that really has none."], "structure": {"cell": {"a": 5.768, "b": 12.93, "c": 5.507, "beta": 106.35}, "sites": [["Na", "4e", 0.421, 0.119, 0.7438], ["Mn", "2a", 0, 0, 0], ["H", "4e", 0.0924, 0.2071, -0.0041], ["H", "4e", 0.3195, 0.1571, 0.1842], ["S", "4e", 0.2302, 0.6177, 0.074], ["O", "4e", 0.006, 0.1685, 0.4848], ["O", "4e", 0.1906, 0.1436, 0.0269], ["O", "4e", 0.2368, 0.5421, 0.8702], ["O", "4e", 0.2776, 0.5596, 0.318], ["O", "4e", 0.4277, 0.693, 0.0912]], "relaxed_in": "r²SCAN+U (U = 1.7 eV on Mn)", "starting_structure": "a measured one from the Crystallography Open Database"}, "values": {"is_altermagnet": false, "largest_spin_moment_within_a_sphere_μB": 4.27, "best_other_order_less_best_altermagnet_meV_per_magnetic_atom": -1.8}, "ground_state": {"method": "r²SCAN+U", "program": "dft", "energy_above_hull_meV_per_atom": 0, "magnetic_order": "antiferromagnetic"}, "notes_on_the_results": {"notes": ["It isn't an altermagnet, since a translation takes one spin's atoms to the other's, which makes the two spins' bands the same at every k-point. Of the orders that were searched, the best altermagnet lies 1.8 meV per Mn higher."]}}